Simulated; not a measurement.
{"title": "A matched pair for the selective deposition of HfO₂: HfCl₄, with SiMe₃(NMe₂) as the inhibitor, on Cu(100) and on SiO₂", "precursor": "HfCl₄ [hafnium tetrachloride]", "inhibitor": "SiMe₃(NMe₂) [(dimethylamino)trimethylsilane]", "co-reactant": "H₂O [water]", "series": ["Selective deposition: HfCl₄ [hafnium tetrachloride], after SiMe₃(NMe₂) [(dimethylamino)trimethylsilane], on two surfaces. The first is each member in turn, and the second is amorphous SiO₂ with 4.1 OH per nm²"], "method": "Plane-wave PAW DFT, on periodic slabs. Learned potentials quenched any glass and proposed the poses and paths, and r²SCAN+rVV10 refined the lowest, so it gives the structures, bond lengths and charges. The other functionals' energies are single points on those structures, with hybrids only where the slab has a gap. A lower pose or path may exist, and only a few sorts of first reaction were searched. On a layer those were up to three sorts at what is left of the surface, and one attack on the inhibitor.", "known_errors": "Such calculations failed our test of whether they predict a measured selectivity. A kinetic rule, which we fixed beforehand, turned their energies into a call of growth on one surface, on the other, or with no selectivity. It was right for 22 of 50 published cases (44%), where always saying “no selectivity” is right for 25. Of the 25 selective cases it got 6 and had 3 backwards, and it called 9 of the other 25 selective. Where all the functionals agreed it was right for 19 of 38. On 24 further cases it got 11, as does that same guess. This tests the slabs, the energies and that rule together, and says nothing of any one energy's accuracy. The simpler comparisons of rates that are given here weren't tested themselves, and neither they nor the methods' agreement should be read as a forecast of whether or where a film grows. Each surface is one small, ideal patch, which is taken to stay as it is. A rate is that of the most reactive site that was found, however scarce, so a face with few such sites can seem as reactive as one with many. Steps, grain boundaries, dirt, later reactions, the precursor's decomposition in the gas and the growth of nuclei are left out, so a ratio of first steps' rates isn't a film's selectivity. This method's transition states missed our check against measurements: r²SCAN+rVV10 put 18 of 19, mostly of small molecules on silicon and metals, lower against the gas than experiments do, and was off by 0.38 eV on average (76% of their mean size, or 3.7 decades in a rate at 250 °C), and rev-vdW-DF2 by 0.30 eV (59%). A second check judged r²SCAN+rVV10's mean errors by pass marks that we fixed beforehand. Its measurements are mostly of small molecules, and its desorptions mostly of weakly bound ones, near 200 K. The 55 free-energy barriers to desorption from metals were 22% off, mostly too high, which passes, but is no better than guessing one value for all (rev-vdW-DF2 was 30% off, mostly too low, and misses). Without Au and Ag r²SCAN+rVV10's error is 32%, which would miss. The 31 on bare oxides and graphite were 18% off, which passes (rev-vdW-DF2 was 29% off, and misses). The 20 prefactors of desorption were 1.5 decades off, mostly too high, which only just passes, but is no better than guessing one value for all. The 16 free-energy barriers to a first reaction on metals were 26% off, mostly too low, which misses (rev-vdW-DF2 was 26% off, mostly too low, and misses). The 14 free-energy barriers to a layer's decomposition on metals were 51% off, mostly too high, which misses, and is no better than guessing one value for all (rev-vdW-DF2 was 50% off, and misses). The worst was four times too high, in a perfect layer that left its fragments no free site, and 3 more layers gave no value. The 10 chances that a precursor reacts at a collision were 4.2 decades off, too high in 8, which misses, and is no better than guessing one value for all (rev-vdW-DF2 was 4.0 decades off, too high in 8, and misses). About half of those references are our estimates from the dose that saturates a face, whereas the calculation is for its best site. The 12 chances that H₂ or CH₄ reacts at a collision with a metal were 1.6 decades off, too high in 12, which passes (rev-vdW-DF2 was 1.0 decades off, too high in 10, and passes). The 43 full layers' densities were 27% off, which misses. On metals the outcome was right for 42 of 43 molecules that react on heating, and 18 of 27 that leave whole, which misses. Another 5 of its slowest cases hadn't ended. No rate was checked for a precursor of Mo, Ru or Hf, on a native oxide, or for any precursor on a layer. The SiO₂ slab isn't in its lowest form. The values here count from the slab as it was prepared, unless they say otherwise.", "definitions": "Energies are electronic ones, in eV, with no zero-point term. A binding energy, a top and a reaction energy count from the surface and the molecule apart, and are negative where they lie lower. A reaction's top is its highest saddle, or what stands in for one, and its products may lie higher still. Its barrier is that top above the whole molecule's bound state, as it's given. No barrier was searched between that state and the gas or a path's start, so the desorption barrier is taken as the binding's size. A reaction's values are those of the site where its path was followed, and its product may lie lower at another. A table of the fastest reaction's rates takes each method's own fastest at each temperature. But on a layer each reaction's way in from the gas was followed too, and gives the top where it's the harder step. A layer's loss counts from the intact layer, with any co-reactant apart. It's that of one of the better-held molecules, so a weaker one may go sooner, and the last ones later. A method that has no value for it is given r²SCAN+rVV10's in the fates. Those and the uptakes are a freshly dosed layer's, before any co-reactant. A star marks what is bound to the surface, and ·H a molecule or ligand that has taken up a hydrogen.", "rates": {"about": "Rates are by transition-state theory, from each named method's energies on r²SCAN+rVV10's structures, with a value for each temperature. The spread is the range of the methods' logarithms. rev-vdW-DF2 and optB88-vdW are close kin, so their agreement shows little. Gases are ideal, with their translation, rigid rotation, symmetry number and spin. Calculated vibrations are r²SCAN+rVV10's harmonic ones, of the whole molecule and of the surface's light atoms that it engages. A small imaginary one counts as real, and any under 50 cm⁻¹ is raised to that. Vibrations from the clean face are r²SCAN+rVV10's harmonic ones for the same sort of state without the inhibitor, so they leave out any entropy that crowding takes. Estimated vibrations come from a rule of ours, which turns a gas's rigid motions into soft vibrations and is fitted to calculated ones, so their prefactors are only typical ones. On 919 calculated states, most of them outside that fit, it misses the free energy's thermal part by 12% on average (about 13-fold in a rate at 280 °C), and by far more with bulky ligands, so it's shifted to match a like calculated state where there is one. Every site is taken to cover 0.2 nm², to match the calculated one, to ignore its neighbours and to trap each molecule that strikes it while it's empty. Desorption follows from that by detailed balance. “At once” marks a constant over kT/h, about 10¹³ s⁻¹, where this theory fails and no spread is given. A reaction's rate is how fast an unreacted site is converted for good, if that were its only reaction. A product can fall back until its by-product leaves, or until a further step uses it up, which is assumed to take a second. Only the time that a site spends unreacted is counted, so a rate can exceed that step's. A layer's group that leaves as a molecule counts as lost only once it's in the gas. An H atom that splits off an arriving molecule on a metal is assumed not to return. The rate includes the wait for a molecule, so it can't exceed the collisions, and methods that all reach that limit may still differ on the barrier. Tunnelling, other conformers and a weakly bound molecule's free gliding are left out, so the spread isn't the whole error. These are single steps on an ideal face, and not rates of growth.", "celsius": [150, 250, 350], "pressures_Pa": {"inhibitor": 100, "co-reactant": 100}}, "surfaces": {"Cu(100)": {"is": "bare Cu(100)", "work_function_eV": {"r²SCAN+rVV10": 4.66}}, "SiO₂": {"is": "amorphous SiO₂ with 4.1 OH per nm²", "note": "This is one patch of 1.5 nm² of one glass, whose sites differ from each other and from other patches'. It has strained small rings, and hollows about 5 Å deep.", "slab's_band_edges_from_the_vacuum_eV": {"r²SCAN+rVV10": {"highest_filled": -8.15, "lowest_empty": -1.93}, "HSE06-D3(BJ)": {"highest_filled": -9.09, "lowest_empty": -1.75}}}}, "precursor_on_the_clean_surfaces": {"Cu(100)": {"cell": "1.01 nm², 64 atoms before the gas, 4×4 k-points and 510 eV", "whole_molecule": {"held_by": "5 bonds between its Hf and the face's Cu and 4 bonds between its Cl and the face's Cu", "shortest_distances_Å": {"its Hf to the face's Cu": 2.42, "its Cl to the face's Cu": 2.42}, "its_most_stretched_bond": "Hf–Cl, by 7%", "bader_charge_of_the_bound_molecule_e": -0.44, "binding_energy_eV": {"r²SCAN+rVV10": -1.71, "rev-vdW-DF2": -1.09, "optB88-vdW": -1.16, "spread": "0.62 eV (36%)"}, "vibrations": "calculated", "desorption": {"log10_prefactor_per_second_at_250_C": 17.0, "log10_rate_constant_per_second": {"r²SCAN+rVV10": [-2.1, 1.6, 4.1], "rev-vdW-DF2": [5.3, 7.6, 9.1], "optB88-vdW": [4.5, 6.9, 8.5], "spread": [7.4, 6.0, 5.0]}}}, "fastest_reaction_by_r²SCAN+rVV10_at_250_C": {"equation": "HfCl₄ → HfCl₃* + Cl*", "doubts": ["Some of these results are doubtful; see the notes after them."], "sort": "scission of its Hf–Cl bond", "lengths_at_its_top_Å": {"Hf–Cl, parting": 3.28}, "bader_charge_of_the_gas's_atoms_at_its_end_e": -0.3, "reaction_energy_eV": {"r²SCAN+rVV10": -1.44, "rev-vdW-DF2": -0.89, "optB88-vdW": -0.94, "spread": "0.55 eV (38%)"}, "vibrations": "calculated", "log10_prefactor_per_second_at_250_C": 13.5, "notes_on_the_results": {"doubts": ["By r²SCAN+rVV10 at 250 °C its product mostly falls back, so its rate rests on the assumed further step, and would be higher if that is quicker, as when its parts move apart on the metal or one of them desorbs."]}}}, "SiO₂": {"cell": "1.45 nm², 101 atoms before the gas, 1×1 k-points and 540 eV", "whole_molecule": {"held_by": "2 bonds between its Hf and the face's O and 2 hydrogen bonds between its Cl and the face's H", "shortest_distances_Å": {"its Hf to the face's O": 2.32, "its Cl to the face's H": 2.36}, "its_most_stretched_bond": "Hf–Cl, by 6%", "bader_charge_of_the_bound_molecule_e": -0.04, "binding_energy_eV": {"r²SCAN+rVV10": -1.32, "rev-vdW-DF2": -1.03, "optB88-vdW": -1.28, "HSE06-D3(BJ)": -1.36, "ωB97M-V": -1.44, "spread": "0.41 eV (31%)"}, "vibrations": "calculated", "desorption": {"log10_prefactor_per_second_at_250_C": 17.4, "log10_rate_constant_per_second": {"r²SCAN+rVV10": [3.0, 5.7, 7.6], "rev-vdW-DF2": [6.4, 8.5], "optB88-vdW": [3.5, 6.2, 8.0], "HSE06-D3(BJ)": [2.5, 5.4, 7.3], "ωB97M-V": [1.6, 4.6, 6.7]}}}, "fastest_reaction_by_r²SCAN+rVV10_at_250_C": {"equation": "O–H* + HfCl₄ → O–HfCl₃* + HCl", "sort": "exchange of its Cl with the face's O–H", "lengths_at_its_top_Å": {"O–H, parting": 1.39, "H–Cl, forming": 1.43, "Hf–O, forming": 2.1}, "reaction_energy_with_the_by_product_in_the_gas_eV": {"r²SCAN+rVV10": -0.56, "rev-vdW-DF2": -0.43, "optB88-vdW": -0.59, "HSE06-D3(BJ)": -0.66, "ωB97M-V": -0.67, "spread": "0.24 eV (43%)"}, "desorption_barrier_of_the_by_product_eV": {"r²SCAN+rVV10": 0.5, "rev-vdW-DF2": 0.4, "optB88-vdW": 0.49, "HSE06-D3(BJ)": 0.43, "ωB97M-V": 0.49, "spread": "0.10 eV (20%)"}, "vibrations": "calculated", "log10_prefactor_per_second_at_250_C": 12.5}}}, "inhibitor_on_the_clean_surfaces": {"Cu(100)": {"cell": "1.01 nm², 64 atoms before the gas, 4×4 k-points and 510 eV", "whole_molecule": {"held_by": "1 bond between its N and the face's Cu", "shortest_distances_Å": {"its N to the face's Cu": 2.26}, "its_most_stretched_bond": "Si–N, by 4%", "bader_charge_of_the_bound_molecule_e": -0.02, "binding_energy_eV": {"r²SCAN+rVV10": -1.08, "rev-vdW-DF2": -0.77, "optB88-vdW": -0.9, "spread": "0.31 eV (29%)"}, "vibrations": "calculated", "desorption": {"log10_prefactor_per_second_at_250_C": 17.9, "log10_rate_constant_per_second": {"r²SCAN+rVV10": [5.8, 8.1, 9.7], "rev-vdW-DF2": [9.6, 11.2, 12.2], "optB88-vdW": [8.0, 11.2]}}}, "fastest_reaction_by_r²SCAN+rVV10_at_250_C": {"equation": "SiMe₃(NMe₂) → C₅H₁₄NSi* + H*, by C–H scission", "doubts": ["Some of these results are doubtful; see the notes after them."], "sort": "scission of one of its C–H bonds", "lengths_at_its_top_Å": {"C–H, parting": 1.65}, "bader_charge_of_the_gas's_atoms_at_its_end_e": -0.69, "reaction_energy_eV": {"r²SCAN+rVV10": -0.87, "rev-vdW-DF2": -0.3, "optB88-vdW": -0.31, "spread": "0.57 eV (66%)"}, "vibrations": "calculated", "log10_prefactor_per_second_at_250_C": 12.2, "notes_on_the_results": {"doubts": ["By r²SCAN+rVV10 at 250 °C its H could return within a second, so its rate holds only if that H is carried off."]}}, "other_reactions": [{"equation": "SiMe₃(NMe₂) → SiMe₃* + NMe₂*", "doubts": ["Some of these results are doubtful; see the notes after them."], "r²SCAN+rVV10": {"reaction_energy_eV": -0.81}, "notes_on_the_results": {"doubts": ["Another proposed path, which might be lower, came to nothing in DFT."]}}]}, "SiO₂": {"cell": "1.45 nm², 101 atoms before the gas, 1×1 k-points and 540 eV", "whole_molecule": {"held_by": "1 hydrogen bond between its N and the face's H", "shortest_distances_Å": {"its N to the face's H": 1.61}, "its_most_stretched_bond": "Si–N, by 3%", "bader_charge_of_the_bound_molecule_e": 0.12, "binding_energy_eV": {"r²SCAN+rVV10": -1.08, "rev-vdW-DF2": -1.06, "optB88-vdW": -1.3, "HSE06-D3(BJ)": -1.18, "ωB97M-V": -1.06, "spread": "0.24 eV (22%)"}, "vibrations": "calculated", "desorption": {"log10_prefactor_per_second_at_250_C": 18.4, "log10_rate_constant_per_second": {"r²SCAN+rVV10": [6.5, 8.8, 10.3], "rev-vdW-DF2": [9.0, 10.5], "optB88-vdW": [4.0, 6.7, 8.6], "HSE06-D3(BJ)": [5.4, 9.6], "ωB97M-V": [6.9, 9.1, 10.6]}}}, "fastest_reaction_by_r²SCAN+rVV10_at_250_C": {"equation": "O–H* + SiMe₃(NMe₂) → O–SiMe₃* + HNMe₂", "doubts": ["Some of these results are doubtful; see the notes after them."], "sort": "exchange of its NMe₂ with the face's O–H", "lengths_at_its_top_Å": {"O–H, parting": 2.16, "H–N, forming": 1.02, "Si–O, forming": 1.93}, "reaction_energy_with_the_by_product_in_the_gas_eV": {"r²SCAN+rVV10": -0.99, "rev-vdW-DF2": -0.92, "optB88-vdW": -1.02, "HSE06-D3(BJ)": -1.01, "ωB97M-V": -1.0, "spread": "0.10 eV (10%)"}, "desorption_barrier_of_the_by_product_eV": {"r²SCAN+rVV10": 0.51, "rev-vdW-DF2": 0.47, "optB88-vdW": 0.66, "HSE06-D3(BJ)": 0.54, "ωB97M-V": 0.54, "spread": "0.19 eV (37%)"}, "vibrations": "calculated", "log10_prefactor_per_second_at_250_C": 12.1, "notes_on_the_results": {"doubts": ["An approximate top stands in for its transition state, so its rate is rough.", "Its top is a saddle that a separate search of ours found, and wasn't converged again here."]}}}}, "inhibitor_layers": {"Cu(100)": {"form": "a layer of SiC₅H₁₄N from SiMe₃(NMe₂), held by C–Cu and N–Cu bonds (SiMe₃(NMe₂) → SiC₅H₁₄N* + ½ H₂)", "doubts": ["Some of these results are doubtful; see the notes after them."], "molecules_in_the_cell": 2, "molecules_per_nm2": 2.0, "height_Å": 5.5, "bonds_to_the_face": {"C–Cu": {"for_each_molecule": 1.5, "mean_Å": 2.1}, "N–Cu": {"for_each_molecule": 1.0, "mean_Å": 2.19}}, "share_of_the_face_hidden_from_above": 0.82, "widest_opening_from_above_Å": 2.3, "widest_opening_with_one_missing_Å": 6.1, "energy_of_adding_the_first_eV": {"rev-vdW-DF2": -0.16, "optB88-vdW": -0.24}, "loss_by_heat": {"equation": "C₅H₁₄NSi* → CH₂* + C₄H₁₂NSi*", "doubts": ["Only the scission of one of each molecule's Si–C bonds was searched. Its other bonds may part far sooner.", "Some of these results are doubtful; see the notes after them."], "reaction_energy_eV": {"r²SCAN+rVV10": 0.93, "rev-vdW-DF2": 1.0, "optB88-vdW": 1.11, "spread": "0.18 eV (19%)"}, "vibrations": "estimated", "log10_rate_of_crossing_its_top_per_molecule_per_second": {"r²SCAN+rVV10": [1.4, 3.7, 5.3], "rev-vdW-DF2": [1.0, 3.4, 5.0], "optB88-vdW": [-0.3, 2.3, 4.1], "spread": [1.7, 1.4, 1.2]}, "notes_on_the_results": {"doubts": ["By r²SCAN+rVV10 at 250 °C its product mostly falls back, so its rate of crossing is an upper limit on its decomposing by this path.", "Its top has no imaginary vibration among the atoms that were moved, so it's very flat, or needs more of the face to move.", "In C₅H₁₄NSi* → CH₂* + C₄H₁₂NSi* nothing was followed to the gas. Its products lie where the path ended, which may be far above their lowest places. So the molecule may decompose nearly as fast as it crosses that top."]}}, "notes_on_the_results": {"doubts": ["At 200 °C, with the inhibitor at 100 Pa and what it gives off at 0.1 Pa, this layer's free energy is about 0.3 eV a cell above that of the clean face, by r²SCAN+rVV10 and a lone molecule's thermal terms. So it would fill only with more of the inhibitor, or less of that gas.", "The program warned of the cell with 3 molecules (density in vacuum)."]}}, "SiO₂": {"form": "a layer of SiC₃H₉ from SiMe₃(NMe₂), held by Si–O bonds, in place of some of the face's H (SiMe₃(NMe₂) + H* → SiC₃H₉* + C₂H₇N)", "molecules_in_the_cell": 4, "molecules_per_nm2": 2.8, "height_Å": 3.1, "bonds_to_the_face": {"Si–O": {"for_each_molecule": 1.0, "mean_Å": 1.67}}, "share_of_the_face_hidden_from_above": 0.79, "widest_opening_from_above_Å": 3.2, "widest_opening_with_one_missing_Å": 5.1, "face's_protons_left_in_the_cell": {"O–H": 2}, "energy_of_adding_the_first_eV": {"r²SCAN+rVV10": -1.06, "rev-vdW-DF2": -0.97, "optB88-vdW": -1.11, "HSE06-D3(BJ)": -1.12, "ωB97M-V": -1.06, "spread": "0.15 eV (14%)"}, "loss_by_heat": {"equation": "C₃H₉OSi* + H* → C₃H₁₀OSi", "doubts": ["Some of these results are doubtful; see the notes after them."], "reaction_energy_with_the_by_product_in_the_gas_eV": {"r²SCAN+rVV10": 2.16, "rev-vdW-DF2": 1.95, "optB88-vdW": 2.21, "HSE06-D3(BJ)": 2.31, "ωB97M-V": 2.17, "spread": "0.36 eV (17%)"}, "vibrations": "calculated and estimated", "log10_rate_per_molecule_per_second": {"r²SCAN+rVV10": [-5.6, -1.4, 1.1], "rev-vdW-DF2": [-3.7, -0.4, 1.9], "optB88-vdW": [-6.0, -1.5, 1.2], "HSE06-D3(BJ)": [-7.2, -2.5, 0.2], "ωB97M-V": [-5.7, -1.7, 0.8], "spread": [3.5, 2.1, 1.7]}, "notes_on_the_results": {"doubts": ["Its top has no imaginary vibration among the atoms that were moved, so it's very flat, or needs more of the face to move.", "A path with a saddle 0.28 eV lower was passed over, for its poorer product or its other stages.", "The step C₃H₉OSi* + H* → C₃H₁₀OSi uses up a cell's 2 remaining acidic H, so by itself it can take at most 2 of its 4 molecules, and only thins the layer.", "The layer is crowded, in that its weakest molecule gains 0.4 eV less than a lone one in r²SCAN+rVV10. Any one molecule's loss can relieve that, so a fast loss may only thin the layer."]}}, "loss_by_H₂O": {"equation": "C₃H₉Si* + H₂O → C₃H₁₀OSi + H*", "doubts": ["Some of these results are doubtful; see the notes after them."], "reaction_energy_with_the_by_product_in_the_gas_eV": {"rev-vdW-DF2": 0.29, "optB88-vdW": 0.51, "HSE06-D3(BJ)": 0.46, "ωB97M-V": 0.45}, "vibrations": "calculated", "log10_rate_per_molecule_per_second": {"rev-vdW-DF2": [-12.5, -9.8], "HSE06-D3(BJ)": [-14.0, -11.0, -9.0], "ωB97M-V": [-13.4, -10.5, -8.6]}, "notes_on_the_results": {"doubts": ["The layer is crowded, in that its weakest molecule gains 0.4 eV less than a lone one in r²SCAN+rVV10. Any one molecule's loss can relieve that, so a fast loss may only thin the layer."]}}}}, "precursor_on_a_full_layer": {"Cu(100)": {"note": "These take the layer as given, though r²SCAN+rVV10 doesn't show it to stay at 150 or 250 or 350 °C.", "cell": "1.01 nm², with 106 atoms in the slab and its layer, 2×2 k-points and a cutoff of 510 eV", "doubts": ["Some of these results are doubtful; see the notes after them."], "not_searched": ["The products of an attack at the N that anchors the inhibitor, with a ligand going to the face's Cu didn't keep their bonds as DFT relaxed them."], "whole_molecule": {"held_by": "bonding of its Hf to an inhibitor's C and bonding of its Cl to the face's Cu", "shortest_distances_Å": {"its Cl to the face's Cu": 2.38, "its Hf to an inhibitor's C": 2.24}, "height_of_its_Hf_above_the_undisturbed_layer's_highest_heavy_atom_Å": -0.3, "bader_charge_of_the_bound_molecule_e": -0.22, "binding_energy_eV": {"r²SCAN+rVV10": -1.05, "optB88-vdW": -0.99}, "vibrations": "estimated", "desorption": {"log10_prefactor_per_second_at_250_C": 16.6, "log10_rate_constant_per_second": {"r²SCAN+rVV10": [4.9, 7.1, 8.6], "rev-vdW-DF2": [8.5, 10.1, 11.1], "optB88-vdW": [5.5, 7.7, 9.1], "spread": [3.6, 3.0, 2.5]}}}, "notes_on_the_results": {"doubts": ["The whole precursor also has a lower state between the inhibitors. In r²SCAN+rVV10 it lies at -1.60 eV from the gas, and a held structure on that way in at -0.27. The rates don't wait in it, and so may be too high where it's cool."]}}, "SiO₂": {"note": "These take the layer as given, though r²SCAN+rVV10 doesn't show it to stay at 350 °C.", "cell": "1.45 nm², with 149 atoms in the slab and its layer, 1×1 k-points and a cutoff of 540 eV", "whole_molecule": {"held_by": "no bond or hydrogen bond, going by distances", "shortest_distances_Å": {"its Hf to an inhibitor's C": 2.93}, "height_of_its_Hf_above_the_undisturbed_layer's_highest_heavy_atom_Å": 0.3, "bader_charge_of_the_bound_molecule_e": -0.02, "binding_energy_eV": {"r²SCAN+rVV10": -0.53, "rev-vdW-DF2": -0.39, "optB88-vdW": -0.66, "HSE06-D3(BJ)": -0.67, "ωB97M-V": -0.62, "spread": "0.28 eV (53%)"}, "vibrations": "estimated", "desorption": {"log10_rate_constant_per_second": {"r²SCAN+rVV10": [11.5, 12.5, 13.1], "rev-vdW-DF2": ["at once", "at once", "at once"], "optB88-vdW": [11.3, 12.1], "HSE06-D3(BJ)": [9.8, 11.1, 12.0], "ωB97M-V": [10.4, 11.6, 12.4]}}}, "fastest_reaction_by_r²SCAN+rVV10_at_250_C": {"equation": "O–H* + HfCl₄ → O–HfCl₃* + HCl", "doubts": ["Some of these results are doubtful; see the notes after them."], "sort": "exchange of its Cl with the face's O–H", "lengths_at_its_top_Å": {"O–H, parting": 1.55, "H–Cl, forming": 1.36, "Hf–O, forming": 2.05}, "vibrations": "calculated and from the clean face and estimated", "log10_prefactor_per_second_at_250_C": 11.6, "notes_on_the_results": {"doubts": ["Its product is a lower form that another search met, perhaps at another place, and no path to that form was searched."]}}, "other_reactions": [{"equation": "O–[C₃H₉Si]* + HfCl₄ → O–HfCl₃* + [C₃H₉Si]Cl, where the inhibitor's group is in square brackets", "doubts": ["Some of these results are doubtful; see the notes after them."], "notes_on_the_results": {"doubts": ["Its saddle wasn't followed down to the reactants and the products.", "Its product is a lower form that another search met, perhaps at another place, and no path to that form was searched."]}}]}}, "precursor_on_a_layer_with_one_molecule_missing": {"Cu(100)": {"note": "These take the layer as given, though r²SCAN+rVV10 doesn't show it to stay at 150 or 250 or 350 °C.", "cell": "1.01 nm², with 85 atoms in the slab and its layer, 2×2 k-points and a cutoff of 510 eV", "not_searched": ["No further reaction was searched, since in the learned potential the precursor reacts freely with the face itself."], "whole_molecule": {"held_by": "bonding of its Hf to the face's Cu and bonding of its Cl to the face's Cu", "shortest_distances_Å": {"its Cl to the face's Cu": 2.45, "its Hf to the face's Cu": 2.42}, "height_of_its_Hf_above_the_undisturbed_layer's_highest_heavy_atom_Å": -2.5, "bader_charge_of_the_bound_molecule_e": -0.54, "binding_energy_eV": {"r²SCAN+rVV10": -1.88, "rev-vdW-DF2": -1.32, "optB88-vdW": -1.48, "spread": "0.56 eV (30%)"}, "vibrations": "estimated", "desorption": {"log10_prefactor_per_second_at_250_C": 16.6, "log10_rate_constant_per_second": {"r²SCAN+rVV10": [-5.0, -0.8, 2.0], "rev-vdW-DF2": [1.7, 4.5, 6.5], "optB88-vdW": [-0.3, 3.0, 5.2], "spread": [6.7, 5.3, 4.5]}}}, "fastest_reaction_by_r²SCAN+rVV10_at_250_C": {"equation": "HfCl₄ → HfCl₃* + Cl*", "doubts": ["Some of these results are doubtful; see the notes after them."], "sort": "scission of its Hf–Cl bond", "lengths_at_its_top_Å": {"Hf–Cl, parting": 3.3}, "reaction_energy_eV": {"r²SCAN+rVV10": -1.56, "rev-vdW-DF2": -1.06, "optB88-vdW": -1.22, "spread": "0.50 eV (32%)"}, "vibrations": "from the clean face and estimated", "log10_prefactor_per_second_at_250_C": 13.1, "notes_on_the_results": {"doubts": ["By r²SCAN+rVV10 at 250 °C its product mostly falls back, so its rate rests on the assumed further step, and would be higher if that is quicker, as when its parts move apart on the metal or one of them desorbs."]}}}, "SiO₂": {"note": "These take the layer as given, though r²SCAN+rVV10 doesn't show it to stay at 350 °C.", "cell": "1.45 nm², with 137 atoms in the slab and its layer, 1×1 k-points and a cutoff of 540 eV", "whole_molecule": {"held_by": "bonding of its Hf to the face's O", "shortest_distances_Å": {"its Hf to the face's O": 2.35}, "height_of_its_Hf_above_the_undisturbed_layer's_highest_heavy_atom_Å": -0.4, "bader_charge_of_the_bound_molecule_e": -0.06, "binding_energy_eV": {"r²SCAN+rVV10": -0.91, "rev-vdW-DF2": -0.67, "optB88-vdW": -0.95, "HSE06-D3(BJ)": -0.96, "ωB97M-V": -1.04, "spread": "0.37 eV (41%)"}, "vibrations": "estimated", "desorption": {"log10_prefactor_per_second_at_250_C": 17.4, "log10_rate_constant_per_second": {"r²SCAN+rVV10": [6.4, 8.5], "rev-vdW-DF2": [9.2, 10.8, 11.9], "optB88-vdW": [8.1, 9.6], "HSE06-D3(BJ)": [5.8, 8.0], "ωB97M-V": [4.8, 7.2, 8.8]}}}, "fastest_reaction_by_r²SCAN+rVV10_at_250_C": {"equation": "O–H* + HfCl₄ → O–HfCl₃* + HCl", "sort": "exchange of its Cl with the face's O–H", "lengths_at_its_top_Å": {"O–H, parting": 1.37, "H–Cl, forming": 1.45, "Hf–O, forming": 2.12}, "desorption_barrier_of_the_by_product_eV": {"r²SCAN+rVV10": 0.49, "rev-vdW-DF2": 0.39, "optB88-vdW": 0.46, "HSE06-D3(BJ)": 0.42, "ωB97M-V": 0.45, "spread": "0.10 eV (20%)"}, "vibrations": "calculated and from the clean face and estimated", "log10_prefactor_per_second_at_250_C": 13.1}, "other_reactions": [{"equation": "O–[C₃H₉Si]* + HfCl₄ → O–HfCl₃* + [C₃H₉Si]Cl, where the inhibitor's group is in square brackets"}]}}, "comparison": {"about": "These are calculated steps on ideal slabs, and no forecast of whether or where a film grows, even where the methods agree. A rule that we built on such steps called 22 of 50 published cases of selective deposition rightly (44%), where always saying “no selectivity” gets 25. What follows comes from the same states as the rates above. The precursor's uptake is how often an empty site gains it for at least a second. Where the bound molecule stays that long, every collision is assumed to count, less any that a calculated saddle before that state turns back. Otherwise it's the collisions times the chance of its likeliest reaction that leaves its central atom there. It has a range where a product can fall back or carry that atom off, or where the whole molecule, if it ignored its neighbours, would fill most sites but leaves within a second, as the further step that uses that state up takes a second or no time. Where r²SCAN+rVV10 has a by-product leave within that second, its calculated exit is the further step, and gives no range. By our own criterion the inhibitor stays where a lone molecule takes the layer's form within 100 s at 100 Pa, and then can't return to the gas within a second. A form that loses an H to a metal, or an acidic one to a bare metallic nitride's N or a metal's adsorbed O (whose hop to the metal is assumed), stays instead unless it's over 0.2 eV uphill in free energy, with that H adsorbed or gone as H₂ at 0.1 Pa, and always where we lack the H's energy. The layer is then taken to be complete, unless heat removes one of its molecules, or takes one over the top of a scission on a metal (other than a β hydrogen's), within a second, which may only thin it, and the precursor then has no rate. Nor has it where a form that wouldn't last crosses such a top, or loses one of two fragments other than H, sooner than it returns to the gas. Otherwise, where no form stays the surface is taken to be clean, though a few molecules may still break there, and where only another form does, whose layer wasn't calculated, the precursor has no rate. A layer is full by our own cut-off on what a further molecule gains, and a missing molecule's site is as it was before the inhibitor came. Further bonds, cross-links and reactions of a molecule's leftover ligands are left out, and only a few sorts of loss were searched. A form that has given off a by-product is assumed not to return, though on a hydroxylated oxide it might, by taking a neighbouring OH's proton.", "the_inhibitor's_fate": {"Cu(100)": {"note": "These leave out a possible way of decomposing, which wasn't searched.", "r²SCAN+rVV10": ["may decompose", "thins or decomposes", "doesn't stay but may leave fragments"], "rev-vdW-DF2": ["doesn't stay", "doesn't stay", "doesn't stay"], "optB88-vdW": ["doesn't stay", "doesn't stay", "doesn't stay"]}, "SiO₂": {"r²SCAN+rVV10": ["stays", "stays", "is thinned by heat"], "rev-vdW-DF2": ["stays", "stays", "is thinned by heat"], "optB88-vdW": ["stays", "stays", "is thinned by heat"], "HSE06-D3(BJ)": ["stays", "stays", "is thinned by heat"], "ωB97M-V": ["stays", "stays", "is thinned by heat"]}}, "log10_of_the_precursor's_uptake_on_Cu(100)_over_that_on_SiO₂": {"without the inhibitor": {"r²SCAN+rVV10": [0.0, "-3.1 to 0.0", "-5.1 to 0.0"], "rev-vdW-DF2": ["-6.5 to 0.1", "-7.9 to 0.4", "-8.5 to 1.0"], "optB88-vdW": ["-5.9 to 0.0", "-7.8 to 0.0", "-9.0 to 0.1"], "spread": [6.5, 4.8, 3.9]}}, "at_250_C": {"the inhibitor": "By r²SCAN+rVV10, on Cu(100) the inhibitor thins or decomposes, and on SiO₂ it stays. On Cu(100) the layer's form lasts only if the H that it loses is carried off. On Cu(100) heat breaks up a better-held molecule of the layer in very roughly 10^-4 s (C₅H₁₄NSi* → CH₂* + C₄H₁₂NSi*, +0.9 eV), though its fragments may rejoin. What that leaves can differ from the calculated gap. On SiO₂ the inhibitor's own barrier is rough, as its top is no saddle. On SiO₂ heat removes a better-held molecule of the layer in very roughly 10^1 s (C₃H₉OSi* + H* → C₃H₁₀OSi, +2.2 eV), but that uses up the acidic H, and so only thins it. What that leaves can differ from the calculated gap. On SiO₂ one more molecule would still lower the free energy, by about 0.5 eV. On SiO₂ our full layer is denser than most measured trimethylsilyl layers on silica, so a real one may block far less. By rev-vdW-DF2 and optB88-vdW, on Cu(100) it doesn't stay.", "without the inhibitor": "By r²SCAN+rVV10, on Cu(100) the precursor is taken up by reacting (HfCl₄ → HfCl₃* + Cl*), at about 10^1 s⁻¹, or at about 10^4 s⁻¹ if the whole molecule, which fills most sites but leaves within a second, is used up at once. On Cu(100) that uptake is an empty site's, but most sites hold the whole molecule, and so react at about 10^-1 s⁻¹. On SiO₂ the precursor is taken up by reacting (O–H* + HfCl₄ → O–HfCl₃* + HCl), at about 10^4 s⁻¹. Its calculated uptake is left undecided between the two by all 3 methods. It's over 1 s⁻¹ on both by r²SCAN+rVV10."}}, "run_times": {"about": "Measured hours of all the calculations that this pair draws on, most of which other records share. A card is a GPU.", "programs": ["dft", "dft", "PET-MAD-S 1.6.0", "simple-dftd3 1.7"], "r²SCAN+rVV10": {"core_hours": 776.92}, "rev-vdW-DF2": {"core_hours": 94.11}, "optB88-vdW": {"core_hours": 96.36}, "HSE06-D3(BJ)": {"core_hours": 7.78, "card_hours": 0.2}, "ωB97M-V": {"core_hours": 23.59, "card_hours": 0.39}, "searches, and other runs": {"core_hours": 338.3, "card_hours": 0.19}}}